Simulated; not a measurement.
{"formula": "BiScO4", "space_group": "Cmmm", "property": "shifts of the vibrations at Γ with pressure", "method": {"name": "harmonic modes at Γ, from force constants by perturbation theory in r²SCAN, in cells with 2% less and more volume, with the shape and atoms relaxed", "program": "The DFT code, with our own scripts for the modes and their slopes", "known_error": "In our tests on 14 insulators without moments, half of 62 measured slopes, all under 10 cm⁻¹ per GPa, were met within 0.4, and nine in ten within 1.1."}, "notes": ["A Grüneisen parameter is −d ln ν/d ln V, and a slope is that times the frequency over the bulk modulus, both at zero pressure and 0 K.", "In our tests, two codes' Grüneisen parameters differed by up to 0.15 for lines above 170 cm⁻¹, and mostly by up to 0.4 for those from 90 to 150, and none under 90 was compared. For a line near 90 cm⁻¹ that pressure softens fast, they were −5.9 and −4.4.", "Polar modes are taken at their transverse frequencies.", "The vibrations are calculated without spin–orbit coupling, which can shift them with such heavy atoms."], "structure": {"cell": {"a": 6.735, "b": 6.992, "c": 3.282}, "sites": [["Bi", "2a", 0, 0, 0], ["Sc", "2c", 0.5, 0, 0.5], ["O", "4g", 0.3059, 0, 0], ["O", "4j", 0, 0.1952, 0.5]], "relaxed_in": "r²SCAN", "starting_structure": "a calculated one from the Alexandria database"}, "values": {"highest_mode_slope_cm-1_per_GPa": 6.6, "highest_mode_gruneisen_parameter": 1.55, "least_gruneisen_parameter_of_modes_from_50_cm-1": -7.0, "modes": [{"frequency_cm-1": 104, "symmetry": "B1g", "allowed_in": "Raman", "gruneisen_parameter": -7.0, "slope_cm-1_per_GPa": -4.5, "kinetic_energy_and_motion": "O 100%"}, {"frequency_cm-1": 150, "symmetry": "B1u", "allowed_in": "infrared", "gruneisen_parameter": 0.4, "slope_cm-1_per_GPa": 0.4, "kinetic_energy_and_motion": "Sc 56%, Bi 26%, O 18%"}, {"frequency_cm-1": 218, "symmetry": "B3u", "allowed_in": "infrared", "gruneisen_parameter": -0.5, "slope_cm-1_per_GPa": -0.7, "kinetic_energy_and_motion": "O 79%, Sc 18%"}, {"frequency_cm-1": 221, "symmetry": "B2u", "allowed_in": "infrared", "gruneisen_parameter": -0.86, "slope_cm-1_per_GPa": -1.2, "kinetic_energy_and_motion": "O 86%"}, {"frequency_cm-1": 278, "symmetry": "B2u", "allowed_in": "infrared", "gruneisen_parameter": 3.17, "slope_cm-1_per_GPa": 5.4, "kinetic_energy_and_motion": "Sc 84%, Bi 15%; stretches Sc–O"}, {"frequency_cm-1": 322, "symmetry": "B3u", "allowed_in": "infrared", "gruneisen_parameter": 0.98, "slope_cm-1_per_GPa": 1.9, "kinetic_energy_and_motion": "Sc 62%, Bi 28%"}, {"frequency_cm-1": 346, "symmetry": "B1g", "allowed_in": "Raman", "gruneisen_parameter": 0.45, "slope_cm-1_per_GPa": 1.0, "kinetic_energy_and_motion": "O 100%"}, {"frequency_cm-1": 360, "symmetry": "B1u", "allowed_in": "infrared", "gruneisen_parameter": 2.16, "slope_cm-1_per_GPa": 4.8, "kinetic_energy_and_motion": "O 68%, Sc 28%; stretches Sc–O"}, {"frequency_cm-1": 405, "symmetry": "B2g", "allowed_in": "Raman", "gruneisen_parameter": 1.49, "slope_cm-1_per_GPa": 3.7, "kinetic_energy_and_motion": "O 100%; stretches Sc–O"}, {"frequency_cm-1": 422, "symmetry": "B3g", "allowed_in": "Raman", "gruneisen_parameter": 1.5, "slope_cm-1_per_GPa": 3.9, "kinetic_energy_and_motion": "O 100%; stretches Bi–O"}, {"frequency_cm-1": 460, "symmetry": "B1u", "allowed_in": "infrared", "gruneisen_parameter": 1.65, "slope_cm-1_per_GPa": 4.7, "kinetic_energy_and_motion": "O 94%; stretches Bi–O"}, {"frequency_cm-1": 493, "symmetry": "B2u", "allowed_in": "infrared", "gruneisen_parameter": 2.02, "slope_cm-1_per_GPa": 6.1, "kinetic_energy_and_motion": "O 93%; stretches Bi–O and Sc–O"}, {"frequency_cm-1": 545, "symmetry": "B3u", "allowed_in": "infrared", "gruneisen_parameter": 2.19, "slope_cm-1_per_GPa": 7.3, "kinetic_energy_and_motion": "O 91%; stretches Bi–O and Sc–O"}, {"frequency_cm-1": 575, "symmetry": "Ag", "allowed_in": "Raman", "gruneisen_parameter": 1.74, "slope_cm-1_per_GPa": 6.2, "kinetic_energy_and_motion": "O 100%; stretches Bi–O and Sc–O"}, {"frequency_cm-1": 690, "symmetry": "Ag", "allowed_in": "Raman", "gruneisen_parameter": 1.55, "slope_cm-1_per_GPa": 6.6, "kinetic_energy_and_motion": "O 100%; stretches Bi–O and Sc–O"}], "bulk_modulus_GPa": 162, "percent_change_of_axes_for_1_percent_of_volume": {"a": 0.34, "b": 0.47, "c": 0.19}}, "ground_state": {"method": "r²SCAN", "program": "dft", "energy_above_hull_meV_per_atom": 22, "magnetic_order": "none"}, "notes_on_the_results": {"notes": ["A separate calculation of its harmonic spectrum, by frozen waves, found no imaginary mode at its own wavevectors.", "The remaining notes are on the crystal's structure and ground state.", "At its size, the gap in r²SCAN is typically 20 to 40% too narrow, by our tests, and can be under half the real one."]}, "run_times": {"this_property": ["r²SCAN relaxation in a fixed cell, 6 runs (6 atoms, 512 k-points): from 8 s (1 step) to 14 s (3 steps) on 4 vCPUs (AMD EPYC), summing to 70 s.", "r²SCAN DFPT Γ-point phonons with their ground state, 3 runs (6 atoms, 512 k-points): 11 to 18 s each on 16 vCPUs (AMD EPYC), summing to 46 s.", "Together these used 17 vCPU-minutes."]}}